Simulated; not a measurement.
{"property": "core-level binding energies and their shifts (XPS)", "surface": "fluorinated MgO(111), with 13.1 bridging F per nm²", "species": "O (oxygen atom), adsorbed whole. It is bonded to 3 Mg and 1 O of the surface. Within the slab 3 Mg–O bonds opened.", "structure_from": "r²SCAN+rVV10 in our DFT code relaxed it, after a search with a learned potential. It's the lowest structure found in which the adsorbate stays whole, and its reactions, which may lead lower, weren't searched for. In that functional it lies at -0.52 eV from the clean slab and the free adsorbate.", "series": ["Core levels after adsorption of single atoms on fluorinated MgO(111), with 13.1 bridging F per nm², changing the element", "Core levels after adsorption of OHx on fluorinated MgO(111), with 13.1 bridging F per nm², changing the number of H", "Core levels after adsorption of O on fluorinated crystalline oxides, changing the oxide"], "slab": "The slab was cut from the bulk crystal, with 3 layers of Mg, of which the lowest is held. Its outer plane is of F. Its back has the same ending, which is held too. Here its cell has 24 F, 36 Mg and 25 O in all, on 0.91 nm², which makes 1.09 of the added species per nm².", "definition": "A binding energy is the energy that takes one electron out of that atom's core shell, with the other electrons relaxed and the nuclei held, as in the main line of an X-ray photoelectron spectrum (XPS). It counts from the clean face's vacuum level, with the substrate's own lines held where they are on the clean face, as spectra are aligned in practice. A measured spectrum counts from the sample's Fermi level, and so lies several eV lower, so it's the distances between the lines here, the substrate's included, that compare with one. A shift is this line less the other, so that a positive one is a higher binding energy. Its initial-state part is the change in the depth of the shell's Kohn–Sham level without a hole, and its final-state part is the rest, which is negative where the hole is better screened. Satellites, multiplets and vibrations are left out.", "method": "Plane-wave PAW DFT in VASP 6.6.1, in r²SCAN, HSE06 and PBEsol, all on that one structure, with a cutoff of 450 eV, real-space projectors, Gaussian smearing of 0.05 eV, the Γ point, and the Coulomb kernel cut off across the vacuum. The PAW files are F, Mg_GW and O. Each energy is the difference of two self-consistent total energies, with and without the hole (ΔSCF). The hole is spherical and has no spin, and the rest of the core is frozen. The runs have no spin. The electron leaves the slab. Our own classical correction turns the thin slab, with a hole in every cell, into a thick solid with one hole. It treats the hole as a charge in a layered dielectric (after Komsa and Pasquarello, Phys. Rev. Lett. 110, 095505, 2013), whose permittivity is the slab's own answer to a field in r²SCAN. With a hole the bands' fillings are held, with few or no empty bands, so VASP's warnings of too few bands and of their order are expected. The energy is minimised until a step gains under 3 meV, or for at most 16 steps (twice, if those still gain over 30), in PBEsol from the ground state's orbitals, and then in each other functional from the last one's. That aims at the state which grows out of the ground state, though where the hole pulls an empty level down, electrons can drift into it. Charges are Bader's, from critic2, and count the hole's own. They're only a rough guide to a shift, since a hole makes its atom's basin swell, and the border between two atoms of one element moves easily. So a species' gain of Bader electrons overstates what the hole draws from the slab, most of all where its atom is bonded to the surface. A bond here is a distance within about 0.4 Å of the sum of two covalent radii.", "scale": "The calculation gives only differences, so each functional is made to match one measured line of each element, which no shift depends on: O 1s at 539.9 eV in H2O gas (as given by Ozaki et al., 2016); Mg 2p3/2 at 49.5 eV from the Fermi level in magnesium (as given by the X-Ray Data Booklet), with HSE06 made to match r²SCAN on MgCp2 gas instead. ", "known_errors": "Our lab check was on OH, water and small molecules on oxides, half of them on TiO₂. r²SCAN missed 14 measured shifts between two lines of one element in one sample by 0.30 eV on average, or 11% of their mean size (HSE06 by 0.31 eV and PBEsol by 0.29 eV), and by 1.1 at most, and had the right sign in 14 of the 14 of 0.2 eV or more. It missed 4 distances between lines of unlike elements by 0.34 eV on average, or 0.16% (HSE06 by 0.26 eV and PBEsol by 0.53 eV), and by 0.5 at most. That met our own marks. It had no case like this one, with such a species on this sort of substrate, so these values' errors may be larger. The scale of Mg is set in a metallic crystal, and carries over to other materials less well. On such scales r²SCAN's binding energies of gases were off from measurements by -0.1 to +0.1 eV for Sn, -1.2 to -0.3 eV for Ti, -1.1 to -0.3 eV for Cr, +0.3 to +0.4 eV for Fe and +0.2 to +0.9 eV for Co (at most 0.3%), and no other element was tested. A distance between such a line and another element's has that error too, and shifts between like compounds should be surer. On the molecules by which we chose the PAW files, r²SCAN's shifts differed on average from those of all-electron PySCF, whose whole core relaxes, by 0.03 eV for O (2%; 8 molecules; 0.05 eV in the final-state part alone) and 0.29 eV for Mg (12%; 4 molecules; 0.07 eV in the final-state part alone). In tests on a few insulators and semiconductors, a line moved by 0.03 eV on average and 0.16 at most with the holes twice as far apart, at the same coverage (21 holes, in PBEsol); by 0.03 eV on average and 0.10 at most with a thicker slab (9 holes, in PBEsol); by 0.01 eV on average and 0.08 at most with a finer k-mesh (15 holes, in PBEsol); by 0.03 eV on average and 0.13 at most with a cutoff of 600 eV and exact projectors (9 holes, in r²SCAN). Between our thin slabs of one compound, the distance of the substrate's own lines from each other varies by up to about 0.4 eV (0.7 in SrTiO₃). No shift of a surface species from a free molecule was checked against measurements, and such a one also has the error of the face's vacuum level. The lines are for this coverage, and include the field of the species in the other cells. In three PBEsol tests outside metals, a quarter of the coverage moved a line by 0.14 to 0.37 eV, or 14 to 27% of the species' change to the vacuum level. A line also depends on its structure: bonds 0.02 Å shorter moved one molecule's Hf 4f by 0.22 eV.", "substrate": {"about": "Its own lines are of a hole on one atom near the clean slab's middle, which is only 3 Å under its outermost atoms, moved by their initial-state shifts to the mean of that element's atoms there.", "binding_energy_eV": {"Mg 2p3/2": {"r²SCAN": 55.93, "HSE06": 56.08, "PBEsol": 55.66}, "O 1s": {"r²SCAN": 536.69, "HSE06": 536.66, "PBEsol": 536.72}}, "electronic_permittivity_in_the_slab's_middle_in_r²SCAN": 2.9, "change_of_the_vacuum_level_from_the_clean_face's_in_r²SCAN_eV": 0.0}, "lines": [{"line": "O 1s", "atom": "O1", "which_is": "O, bonded to O and 3 Mg of the surface", "atoms_like_it_with_itself": 1, "bond_lengths_ang": {"surface O": [1.42], "surface Mg": [1.93, 1.93, 1.93]}, "height_over_the_clean_face's_outermost_heavy_atom_ang": -1.3, "binding_energy_eV": {"r²SCAN": 538.69, "HSE06": 538.84, "PBEsol": 538.67}, "shifts": [{"from": "the substrate's own line", "eV": {"r²SCAN": 2.0, "HSE06": 2.18, "PBEsol": 1.95}, "initial-state_part_in_r²SCAN_eV": 1.72, "final-state_part_in_r²SCAN_eV": 0.28}, {"from": "free H2O's O bonded to 2 H", "eV": {"r²SCAN": -1.21, "HSE06": -1.06, "PBEsol": -1.23}, "initial-state_part_in_r²SCAN_eV": 1.7, "final-state_part_in_r²SCAN_eV": -2.91}], "in_r²SCAN": {"bader_charge_without_and_with_the_hole_e": [-0.84, -0.47], "species'_gain_of_bader_electrons_with_the_hole": 0.63, "correction_for_the_hole's_images_already_included_eV": 2.58}}, {"line": "O 1s", "atom": "O2", "which_is": "surface O bonded to 3 Mg, and to O of the species", "atoms_like_it_with_itself": 1, "bond_lengths_ang": {"Mg": [1.93, 1.93, 1.93], "species O": [1.42]}, "height_over_the_clean_face's_outermost_heavy_atom_ang": -2.7, "binding_energy_eV": {"r²SCAN": 538.78, "HSE06": 538.9, "PBEsol": 538.77}, "shifts": [{"from": "the substrate's own line", "eV": {"r²SCAN": 2.09, "HSE06": 2.24, "PBEsol": 2.05}, "initial-state_part_in_r²SCAN_eV": 1.71, "final-state_part_in_r²SCAN_eV": 0.38}], "in_r²SCAN": {"bader_charge_without_and_with_the_hole_e": [-0.84, -0.45], "correction_for_the_hole's_images_already_included_eV": 2.57}}, {"line": "Mg 2p3/2", "atom": "Mg3", "which_is": "surface Mg bonded to 3 F and 2 O, and to O of the species", "atoms_like_it_with_itself": 3, "bond_lengths_ang": {"F": [1.9, 2.04, 2.04], "O": [2.21, 2.21], "species O": [1.93]}, "height_over_the_clean_face's_outermost_heavy_atom_ang": -0.6, "binding_energy_eV": {"r²SCAN": 56.95, "HSE06": 57.15, "PBEsol": 56.67}, "shifts": [{"from": "the substrate's own line", "eV": {"r²SCAN": 1.02, "HSE06": 1.07, "PBEsol": 1.01}, "initial-state_part_in_r²SCAN_eV": 0.57, "final-state_part_in_r²SCAN_eV": 0.45}], "in_r²SCAN": {"bader_charge_without_and_with_the_hole_e": [1.69, 2.35], "correction_for_the_hole's_images_already_included_eV": 2.71}}], "agreement_of_the_functionals": {"shifts_whose_sign_they_agree_on": 4, "shifts_whose_sign_they_disagree_on": 0, "their_mean_span": "0.16 eV, or 10% of the shifts' mean size"}, "clean_face's_top_atoms'_binding_energies_in_r²SCAN_eV": ["Mg bonded to 3 F and 3 O, 1.0 Å deep: 56.68", "O bonded to 6 Mg, 2.2 Å deep: 536.69"], "structure": {"about": "In Å, with z along the outward normal. The atoms with lines are numbered, and the rest of the species and the slab's nearest atoms follow.", "cell_ang": [[10.276, 0.0, 0.0], [-5.138, 8.899, 0.0], [0.0, 0.0, 18.0]], "atoms": ["O1 0.00 0.00 0.00", "O2 0.00 0.00 -1.42", "Mg3 -0.90 -1.56 0.67", "F -1.77 -3.07 1.42", "Mg 0.90 1.56 -2.10", "Mg 0.90 -1.56 -2.10", "Mg -1.80 0.00 -2.10", "Mg 1.80 0.00 0.67", "Mg -0.90 1.56 0.67", "F -1.87 0.00 1.57", "F 0.93 -1.62 1.57", "O -2.55 -1.48 -0.80", "O 0.00 -2.95 -0.80", "F 0.93 1.62 1.57", "O -0.87 -1.51 -3.32", "O 1.75 0.00 -3.32", "O -0.87 1.51 -3.32", "Mg -3.44 -2.98 0.37", "Mg -0.86 -4.47 0.37", "Mg -3.43 0.00 0.40", "Mg 1.71 -2.97 0.40", "O 0.00 2.95 -0.80", "O -2.55 1.48 -0.80", "O 2.55 -1.47 -0.80", "O 2.55 1.47 -0.80", "Mg 0.00 0.00 -4.50", "Mg -1.70 -2.94 -2.04"]}, "run_times": ["the ground state of a slab in VASP, in PBEsol and then r²SCAN and then HSE06, with its answer to a field (85 atoms): 412 s on 16 vCPUs (AMD EPYC).", "a core hole of a slab in VASP, in PBEsol and then r²SCAN and then HSE06, 3 runs (85 atoms): 274 to 363 s each on 16 vCPUs (AMD EPYC)."]}